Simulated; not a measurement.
{"formula": "GdMn4Al8", "space_group": "I4/mmm", "property": "magnetic moments under pressure", "method": {"name": "r²SCAN, from cells of slightly less and more volume with the shape and atoms relaxed, at 0 K", "program": "dft", "known_error": "In our tests of r²SCAN on three strongly magnetic metals, the net moment's fall with pressure was within 12% of the measured one in two of them, but three times too small in YFe₂, and in 29 crystals whose d ln m/d ln V was 1 or more, another meta-GGA found no magnetic order in half, and typically differed by a factor of two in the rest."}, "notes": ["The remaining notes are on the crystal's structure and ground state.", "r²SCAN can give a metal moments that are too large, or that the real one lacks, and can choose the wrong order."], "caution": "The crystal's structure or ground state is in some doubt; see the notes after the results.", "structure": {"cell": {"a": 8.843, "c": 5.224}, "sites": [["Gd", "2a", 0, 0, 0], ["Mn", "8f", 0.25, 0.25, 0.25], ["Al", "8i", 0.3428, 0, 0], ["Al", "8j", 0.2745, 0.5, 0]], "relaxed_in": "r²SCAN", "starting_structure": "a calculated one from the Open Quantum Materials Database"}, "values": {"log_moment_slope_with_log_volume": 0.8, "hydrostatic_bulk_modulus_GPa": 96.5}, "ground_state": {"method": "r²SCAN", "program": "dft", "energy_above_hull_meV_per_atom": 0, "magnetic_order": "ferrimagnetic", "kind_of_order_is_decided_in_this_method": false}, "notes_on_the_results": {"notes": ["With 2% less and more volume (steps of 0.02 in ln V), and the shape and atoms relaxed, in the same magnetic order, the pressure changes by +2.00 and −1.85 GPa, which is a bulk modulus of 96.5 GPa. Each 1% of volume changes a by 0.33% and c by 0.34%.", "The integral of the spin density's size, which is 1.64 μB per atom, changes by −1.63% when squeezed and by +1.59% when stretched, so d ln m/d ln V is 0.80. The net moment changes by −0.252 and +0.219 μB per formula unit.", "The remaining notes are on the crystal's structure and ground state.", "The magnetic order is undecided, since the lowest states are too close to rank with confidence."]}, "run_times": {"this_property": ["r²SCAN relaxation in a fixed cell, 5 runs (13 atoms, 500 k-points, spin-polarised): from 14 s (1 step) to 27 s (3 steps) on 16 vCPUs (AMD EPYC), summing to 1.9 min."]}}